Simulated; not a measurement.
{"material": "amorphous Si₃N₄", "defect": "V in place of Si", "method": "These results are calculated by density functional theory, in the hybrid HSE06 unless a key names another functional. The film is modelled by 6 periodic cells, with no surface, which were chosen from 32 for a low energy, a wide gap and few dangling bonds. First learned NEP potentials quenched them from the melt at about 20 K/ps and a chosen density, with springs against gas molecules, and the learned PET-MAD-S 1.6 annealed those. r²SCAN then aged each by keeping whichever of over 100 local disturbances lowered it, and r²SCAN+rVV10 relaxed it to zero stress. Plain r²SCAN then relaxed its atoms once more. Each site is a random Si atom of a cell. The film only relaxes about the defect, and isn't melted or annealed with it, so an impurity that was there during growth may be bonded otherwise. Our plane-wave PAW DFT code relaxed each charge at fixed volume and spin, first in r²SCAN (500 eV) from distorted starts and from the neighbouring charges' structures, and then in HSE06 (450 eV) from the best of those, at Γ. Spin–orbit coupling and zero-point motion are left out. Charged cells have Kumagai and Oba's correction, and vertical levels that of Gake et al., both in our own code, with the film's dielectric constants from perturbation theory in r²SCAN, at Γ in one to three of its cells.", "known_error": "In our tests, mostly on vacancies, H and main-group guests in oxides and nitrides, a site's thermodynamic level in HSE06 moved by 0.05 eV in VASP at the same structures (root mean square), by 0.2 in a cell four times as large, and by 0.2 with 60% more starts, which moved a mean of six sites by 0.1. Most hardly moved, and a few by 1 eV or more. Those starts moved HSE06's vertical levels by 0.4 eV, and formation energies in both HSE06 and r²SCAN by 0.2, apart from two sites in Si₃N₄. Where we compared them, HSE06's gaps of such cells lay from about 1.5 eV under measured ones (SiO₂ and AlN) to about 1 over (Nb₂O₅), so whether a level near an edge is in a real film's gap isn't settled.", "check_against_measurements": "We found no measured level of an identified defect in an amorphous nitride. In HSE06, eleven vertical levels in amorphous oxides were 0.9 eV from measured absorption, photoemission and detrapping energies (root mean square), which misses our bar of 0.6, though an absorption also has the attraction that these leave out. The error in a change was 1.2 eV, against 2.1 for predicting none. HSE06's thermodynamic levels in two silicate glasses failed against redox potentials in melts: under 80% of pairs were in order, and changes were worse than predicting none. A melt compensates each charge and these cells don't, and the errors follow the defect's charge, by about 1 eV for each unit.", "definitions": "A level is the Fermi level at which two relaxed charges are equal in energy, whatever barrier lies between them. A vertical level keeps the atoms of its first charge, and has no attraction between electron and hole. Each method's edges are its own highest filled and lowest empty levels of the same cell with nothing added. They can be tail states, and they and the film's own traps can lie on the miscoordinated atoms that a fast quench leaves. U is the level at which a charge gains an electron less that at which it loses one. It is given only at sites where every carrier is on or beside the defect, and the spin on the V changes in both steps with no bond between anions made or broken, so its mean needn't be the difference of the mean levels. A carrier counts as spread if under about half of it lies in a sphere of 15 atoms' volume. So small a cell can't hold a shallow, hydrogen-like state. A state with no unpaired electron is spin-restricted. Each method has its own state of each charge, which is the lowest that it found, except that one with a spread carrier has to be 0.7 eV lower to count, and one with a carrier trapped elsewhere 0.5 eV. Charges that weren't tried can be lower, as the film itself can trap further carriers. A bond is any contact within 0.45 Å of the covalent radii's sum that no third atom bridges at over 80°. Formation energies have the Fermi level at the method's own valence edge, and exchange atoms with bcc V and Si. They leave out what the glass itself gained, where undoing the defect shows a gain. If the V held all the change, its formal valence would be the charge plus 4. An atom's spin or share is that in its Voronoi cell.", "charges_tried": ["+1", "0", "−1", "−2"], "site": "1 of 6", "place_angstrom": [0.72, 9.53, 2.73], "bonds_of_the_Si_that_was_there_in_r2scan": "N at 1.71, N at 1.72, N at 1.76, N at 1.79 Å", "the_host_cells_atoms_by_number_of_bonds_in_r2scan": {"N": {"2": 2, "3": 59, "4": 3}, "Si": {"4": 47, "5": 1}}, "structure_before_relaxing_made_from_the_r2scan_host": {"lattice_angstrom": [[10.575, -0.064, 0.261], [-0.064, 10.598, 0.263], [0.263, 0.264, 11.013]], "positions_angstrom": {"N1": [5.86, 10.84, 11.1], "N2": [1.04, 10.21, 10.11], "N3": [1.37, 6.85, 0.72], "N4": [6.43, 2.37, 1.78], "N5": [6.8, 9.66, 8.43], "N6": [8.39, 6.2, 10.45], "N7": [9.11, 1.7, 3.11], "N8": [3.41, 5.21, 10.64], "N9": [2.42, 2.71, 6.55], "N10": [6.67, 8.37, 11.04], "N11": [2.14, 8.82, 8.37], "N12": [4.31, 4.57, 7.54], "N13": [10.57, 7.93, 3.21], "N14": [2.46, 6.14, 8.75], "N15": [5.8, 4.85, 0.33], "N16": [7.61, 4.13, 3.67], "N17": [10.26, 10.36, 1.89], "N18": [6.0, 1.8, 7.98], "N19": [4.03, 0.7, 6.29], "N20": [7.78, 2.88, 6.27], "N21": [1.61, 2.52, 3.01], "N22": [7.38, 2.46, 10.07], "N23": [0.66, 5.0, 5.82], "N24": [8.38, 9.47, 3.97], "N25": [6.26, 0.21, 5.34], "N26": [8.85, 6.24, 7.53], "N27": [10.48, 2.3, 5.57], "N28": [8.78, 1.52, 8.12], "N29": [8.35, 6.68, 4.36], "N30": [3.2, 0.76, 8.81], "N31": [2.04, 1.33, 0.42], "N32": [7.31, 10.53, 1.84], "N33": [10.16, 8.44, 5.83], "N34": [1.06, 0.19, 6.83], "N35": [1.49, 5.61, 3.24], "N36": [4.04, 6.52, 1.69], "N37": [0.43, 5.0, 10.42], "N38": [5.37, 7.15, 4.33], "N39": [10.44, 2.09, 10.45], "N40": [3.53, 3.65, 1.97], "N41": [6.86, 6.54, 2.11], "N42": [10.54, 3.8, 8.13], "N43": [7.3, 8.27, 6.18], "N44": [0.49, 6.99, 7.58], "N45": [6.46, 5.39, 5.93], "N46": [9.54, 5.72, 2.01], "N47": [3.12, 4.54, 4.73], "N48": [3.68, 8.89, 10.78], "N49": [2.29, 3.32, 9.22], "N50": [8.63, 10.54, 10.34], "N51": [7.07, 4.43, 8.45], "N52": [9.64, 9.11, 8.41], "N53": [4.94, 8.86, 2.1], "N54": [4.69, 2.59, 10.42], "N55": [8.99, 0.14, 5.95], "N56": [4.15, 0.78, 2.23], "N57": [5.3, 2.98, 5.49], "N58": [2.66, 7.0, 5.89], "N59": [3.76, 9.32, 4.57], "N60": [6.28, 6.78, 8.38], "N61": [2.3, 9.06, 2.24], "N62": [4.75, 8.52, 6.75], "N63": [8.3, 3.71, 0.99], "N64": [0.56, 10.64, 4.13], "Si65": [5.8, 1.62, 9.67], "Si66": [7.63, 9.87, 5.49], "Si67": [2.42, 4.09, 3.21], "Si68": [3.72, 9.75, 2.94], "Si69": [4.95, 8.96, 0.35], "Si70": [2.12, 7.3, 7.59], "Si71": [2.7, 9.78, 9.67], "Si72": [0.77, 0.85, 11.01], "Si73": [4.17, 4.9, 0.93], "Si74": [7.39, 2.81, 8.03], "Si75": [10.58, 10.13, 5.98], "Si76": [6.89, 6.89, 5.23], "Si77": [8.92, 1.62, 9.87], "Si78": [9.34, 8.07, 4.35], "Si79": [0.84, 3.38, 6.35], "Si80": [9.26, 5.02, 0.46], "Si81": [5.87, 5.29, 7.54], "Si82": [10.4, 5.42, 7.49], "Si83": [5.35, 7.23, 2.63], "Si84": [7.79, 5.95, 8.82], "Si85": [7.97, 2.89, 2.5], "Si86": [0.63, 3.56, 9.45], "Si87": [6.81, 3.87, 5.22], "Si88": [6.26, 8.34, 7.6], "Si89": [1.91, 5.74, 4.95], "Si90": [9.7, 7.76, 7.34], "Si91": [5.56, 1.5, 6.33], "Si92": [8.32, 10.19, 8.65], "Si93": [6.71, 3.36, 0.37], "Si94": [8.81, 0.06, 2.5], "Si95": [3.34, 4.7, 8.97], "Si96": [7.46, 9.94, 11.36], "Si97": [8.1, 5.7, 3.0], "Si98": [3.16, 2.06, 9.98], "Si99": [0.45, 6.52, 2.19], "Si100": [6.74, 6.39, 0.4], "Si101": [1.89, 6.0, 10.43], "Si102": [9.05, 1.78, 6.37], "Si103": [2.88, 2.01, 1.82], "Si104": [3.81, 3.69, 6.05], "Si105": [0.2, 1.76, 3.68], "Si106": [4.66, 10.0, 5.84], "Si107": [2.61, 1.06, 7.12], "Si108": [0.65, 9.73, 8.48], "Si109": [2.79, 7.73, 1.17], "Si110": [4.08, 7.78, 5.33], "Si111": [5.81, 0.81, 1.54], "V112": [0.72, 9.53, 2.73]}}, "gap_in_hse06_ev": 4.44, "gap_in_r2scan_ev": 3.48, "levels": [{"charges": "+1/0", "above_valence_edge_in_hse06_ev": 0.73, "below_conduction_edge_in_hse06_ev": 3.7, "above_valence_edge_in_r2scan_ev": 0.52}, {"charges": "0/−1", "above_valence_edge_in_hse06_ev": 2.06, "below_conduction_edge_in_hse06_ev": 2.38, "above_valence_edge_in_r2scan_ev": 1.69}, {"charges": "−1/−2", "above_valence_edge_in_hse06_ev": 3.43, "below_conduction_edge_in_hse06_ev": 1.0, "above_valence_edge_in_r2scan_ev": 2.57, "notes_on_hse06": ["Here a carrier lies mainly on the film's atoms beyond the defect's first neighbours at charge −2, in a trap that the film has anyway or that the defect made."]}], "vertical_levels": [{"from_charge": "+1", "to_charge": "0", "above_valence_edge_in_hse06_ev": 1.48, "below_conduction_edge_in_hse06_ev": 2.96}, {"from_charge": "0", "to_charge": "+1", "above_valence_edge_in_hse06_ev": 0.03, "below_conduction_edge_in_hse06_ev": 4.41}, {"from_charge": "0", "to_charge": "−1", "above_valence_edge_in_hse06_ev": 2.84, "below_conduction_edge_in_hse06_ev": 1.6}, {"from_charge": "−1", "to_charge": "0", "above_valence_edge_in_hse06_ev": 1.3, "below_conduction_edge_in_hse06_ev": 3.14}], "u_by_charge_in_hse06_ev": {"0": 1.32}, "states_in_hse06": [{"charge": "+1", "unpaired_electrons": 0, "lowest_of_the_charges_tried_at_fermi_levels": "below 0.73 eV", "formation_energy_in_r2scan_ev": 0.81, "correction_included_in_hse06_ev": 0.28, "bonds_of_the_added_V": "N at 1.75, N at 1.77, N at 1.81, N at 1.85 Å", "other_minima": [{"uncorrected_energy_over_this_in_hse06_ev": 0.43, "unpaired_electrons": 2, "carriers": "some trapped elsewhere in the film"}], "unpaired_electrons_tried_in_either_method": [0, 2], "starts": {"HSE06": 2, "r²SCAN": 14}, "largest_force_ev_per_angstrom": 0.006}, {"charge": "0", "unpaired_electrons": 1, "carriers": "on or beside the defect", "lowest_of_the_charges_tried_at_fermi_levels": "above 0.73 eV and below 2.06 eV", "formation_energy_in_r2scan_ev": 1.33, "bonds_of_the_added_V": "N at 1.82, N at 1.84, N at 1.85, N at 1.90 Å", "atoms_with_most_spin": [{"atom": "V112", "spin": 0.94}], "unpaired_electrons_tried_in_either_method": [1], "starts": {"HSE06": 1, "r²SCAN": 7}, "largest_force_ev_per_angstrom": 0.034, "relaxed_positions_of_atoms_that_moved_over_0.15_angstrom": {"N61": [2.38, 8.92, 2.27]}}, {"charge": "−1", "unpaired_electrons": 2, "carriers": "on or beside the defect", "lowest_of_the_charges_tried_at_fermi_levels": "above 2.06 eV and below 3.43 eV", "formation_energy_in_r2scan_ev": 3.01, "correction_included_in_hse06_ev": 0.14, "bonds_of_the_added_V": "N at 1.91, N at 1.91, N at 1.93, N at 1.94 Å", "atoms_with_most_spin": [{"atom": "V112", "spin": 1.79}], "unpaired_electrons_tried_in_either_method": [0, 2], "starts": {"HSE06": 1, "r²SCAN": 14}, "largest_force_ev_per_angstrom": 0.027, "relaxed_positions_of_atoms_that_moved_over_0.15_angstrom": {"N17": [10.12, 10.47, 1.81], "N61": [2.44, 8.85, 2.26], "N64": [0.53, 10.8, 4.28]}}, {"charge": "−2", "unpaired_electrons": 1, "carriers": "some trapped elsewhere in the film", "lowest_of_the_charges_tried_at_fermi_levels": "above 3.43 eV", "formation_energy_in_r2scan_ev": 5.58, "correction_included_in_hse06_ev": 0.59, "bonds_of_the_added_V": "N at 1.91, N at 1.91, N at 1.94, N at 1.95 Å", "atoms_with_most_spin": [{"atom": "V112", "spin": 1.78}, {"atom": "Si96", "spin": -0.64, "from_the_added_atom_angstrom": 4.3, "bonds": "N at 1.72, N at 1.79, N at 1.83 Å"}], "other_minima": [{"uncorrected_energy_over_this_in_hse06_ev": 0.01, "unpaired_electrons": 3}, {"uncorrected_energy_over_this_in_hse06_ev": 0.66, "unpaired_electrons": 3, "carriers": "on or beside the defect"}, {"uncorrected_energy_over_this_in_hse06_ev": 0.79, "unpaired_electrons": 1}], "unpaired_electrons_tried_in_either_method": [1, 3], "starts": {"HSE06": 4, "r²SCAN": 23}, "largest_force_ev_per_angstrom": 0.014, "relaxed_positions_of_atoms_that_moved_over_0.15_angstrom": {"N1": [5.64, 10.99, 11.1], "N17": [10.13, 10.48, 1.82], "N54": [4.62, 2.79, 10.24], "N61": [2.46, 8.88, 2.21], "N64": [0.56, 10.8, 4.28], "Si69": [5.09, 9.06, 0.29], "Si96": [8.0, 9.53, 11.65]}}]}